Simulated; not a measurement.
{"formula": "Na2RhF6", "space_group": "P4_2/mnm", "property": "refractive index and optical absorption", "method": {"name": "r²SCAN by independent particles, moved to HSE06's gap, without excitons, local fields, phonons or spin–orbit coupling", "program": "dft", "known_error": "We have no test on magnets, and in our tests on 54 other crystals with direct gaps over 1.2 eV, it missed the refractive index measured below the gap by 3% on average."}, "notes": ["The onsets share the error of HSE06's gap. In our one test on a magnet of a 4d or 5d metal HSE06's gap was about 2 eV wider than the measured one, and in 44 magnetic insulators of 3d metals it missed by 0.7 eV on average.", "The remaining notes are on the crystal's structure and ground state.", "r²SCAN can choose the wrong magnetic order, or give one to a crystal that really has none."], "caution": "Some of these results are doubtful; see the notes after them.", "structure": {"cell": {"a": 4.981, "c": 9.961}, "sites": [["Na", "4e", 0, 0, 0.3338], ["Rh", "2a", 0, 0, 0], ["F", "4f", 0.27, 0.27, 0], ["F", "8j", 0.3152, 0.3152, 0.3571]], "relaxed_in": "r²SCAN", "starting_structure": "a calculated one from the Alexandria database"}, "values": {"refractive_index_at_long_wavelengths": 1.56, "electronic_permittivity": 2.44, "refractive_index_at_589_nm": 1.6, "refractive_index_at_589_nm_by_polarisation": {"across c": 1.59, "along c": 1.61}, "birefringence_at_long_wavelengths": 0.015, "birefringence_at_589_nm": 0.017, "abbe_number": null, "onset_of_direct_absorption_at_1_per_μm_eV": 2.42, "onset_above_band_gap_eV": 0.02, "onset_of_direct_absorption_at_10_per_μm_eV": 5.0, "direct_absorption_at_589_nm_per_μm": 0, "efficiency_of_an_ideal_solar_cell_0.5_μm_thick_by_direct_absorption_percent": 4.0}, "ground_state": {"method": "r²SCAN", "program": "dft", "energy_above_hull_meV_per_atom": 0, "magnetic_order": "antiferromagnetic", "kind_of_order_is_decided_in_this_method": false}, "notes_on_the_results": {"notes": ["Every transition is moved up by 1.86 eV, which makes the least direct gap 2.41 eV, as in HSE06. That is also its band gap, to within 0.02 eV.", "The transition across r²SCAN's least direct gap is forbidden or nearly so: its Kane energy 2|p|²/m is under 0.01 eV. No transition at that point up to 3.0 eV higher has a mean Kane energy of 1 eV.", "Some polarisation reaches 1 per μm at 2.41 eV, and each has done so by 2.79 eV. But they don't all reach it at once until 3.49 eV. By axis, it is first reached at 2.44 eV across c and 2.41 eV along c.", "Up to 9 eV, the mean ε₂, smoothed by 0.1 eV, has 5 peaks, of which the lowest in energy and the most prominent are 0.20 at 2.9 eV, 3.3 at 5.2 eV, 0.22 at 6.4 eV and 4.1 at 7.9 eV.", "The mean index rises by 0.0073 from 656 to 486 nm, for an Abbe number of 81.7, which doesn't count, since the crystal absorbs at or near those wavelengths.", "Sunlight (AM1.5G) offers 7.6 mA/cm² above the band gap of 2.40 eV, of which a film 500 nm thick on a mirror, with no reflection at its front, absorbs 2.1. With only the radiative loss of a perfect absorber with that gap, a film's efficiency would be 4.0%. That is as uncertain as the absorption near the edge.", "The shift exceeds the gap that it corrects, so the strength of the absorption near the edge is uncertain. Where that absorption is strong, the index is uncertain too, even at long wavelengths. In a magnet one shift for all transitions is crude, and those within an ion's own shell, which colour many such crystals, are missing.", "The order of its spins splits polarisations that the given structure makes alike, so the spread of the onsets is unsure, and the birefringence may owe something to that order.", "The remaining notes are on the crystal's structure and ground state.", "The magnetic order is undecided, since the lowest states are too close to rank with confidence.", "The gap depends on the order: in r²SCAN and on the same k-points, another state, with a net moment of 1.0 μB per formula unit, has a gap that is 0.15 eV narrower.", "Without a U, the gap in r²SCAN of a compound with moments on an open d shell can be several times too narrow.", "The ground state leaves out spin–orbit coupling, which is strong on Rh, and can change or remove the moments, and with them the order and any gap."]}, "run_times": {"this_property": ["HSE06 single point with band energies (36 atoms, 3×3×3 k-mesh, bands at 8 k-points, spin-polarised): 85 s on 32 vCPUs (Intel Xeon).", "r²SCAN single point with independent-particle optics (36 atoms, 96 k-points, 48-point k-mesh for the optics, 281 bands, k·p interpolation between the k-points, spin-polarised): 97 s on 16 vCPUs (Intel Xeon).", "r²SCAN single point with independent-particle optics (36 atoms, 96 k-points, 1 k-point for the optics, 66 empty bands, spin-polarised): 54 s on 16 vCPUs (Intel Xeon).", "Together these used 86 vCPU-minutes."]}}